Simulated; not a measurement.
{"formula": "NpO2Cl", "space_group": "P2_1/m", "property": "relaxed structure and formation energy", "method": {"name": "r²SCAN+rVV10", "program": "dft", "known_error": "On compounds of Pa to Cm in our tests, with or without rVV10, it missed over 50 measured formation enthalpies by 0.07 to 0.08 eV per atom and 147 volumes by 2.2% on average."}, "notes": ["A learned potential took the relaxation's first steps, and DFT finished it. No distortion of lower symmetry was looked for, except any that an order of spins or orbitals brings, so the crystal may be unstable against one.", "The values with spin–orbit coupling rest on a further run, with no atom moved and the spins started along c. All the others leave it out. With Pa to Cm we haven't tested the coupling's effect on the formation energy against measurement, and it can differ much between functionals and between programs.", "The hull is built from a list of measured and predicted phases of these elements, in the same method. Most of those were relaxed by a learned potential and then loosely by DFT, which in a few left the potential's cell as it was.", "In our tests the cohesive energies of Th to Cm missed by up to 1 eV per atom.", "A label such as O1 counts that element's sites, in the structure's order.", "The formation energy is relative to α-Np, O₂ molecules and Cl₂ molecules.", "Our list of phases has no other structure of this formula, so none was compared.", "A partly filled 5f shell has several states in r²SCAN, and a calculation can end in one that is up to 0.1 eV per atom above the lowest, with another gap and another ranking of the magnetic orders. An order of the 5f electrons can distort a crystal far more here than it really does: in our tests it strained a cubic one by 3.5%.", "The moments on neptunium are the spins alone, without the orbital moment, which opposes the spin and is usually as large or larger. The real moments on neptunium, and their order, may be quite different, or they may vanish.", "Neptunium has no stable isotope, so this crystal is radioactive.", "Its gap is called direct or indirect in the zone of the magnetic cell, which is twice as large as the crystal's primitive cell and folds its bands. r²SCAN puts the filled 5f levels of neptunium too high and the empty ones too low, so the real gap may be much wider than r²SCAN's, as it was by 1.5 to 2 eV in our tests of three dioxides.", "With spin–orbit coupling a gap in r²SCAN+rVV10 is usually too narrow, so it needn't be nearer the real one than the gap without.", "r²SCAN+rVV10 can choose the wrong magnetic order, or give one to a crystal that really has none."], "values": {"formation_energy_eV_per_atom": -2.868, "energy_above_hull_meV_per_atom": 36, "cohesive_energy_eV_per_atom": 5.85, "band_gap_eV": 1.09, "gap_is_direct": false, "least_direct_gap_eV": 1.14, "density_g_per_cm3": 6.75, "volume_Å3_per_atom": 18.72, "magnetic_order": "antiferromagnetic", "kind_of_order_is_decided_in_this_method": true, "net_moment_μB_per_formula_unit": 0.0, "formation_energy_with_spin_orbit_eV_per_atom": -2.906, "band_gap_with_spin_orbit_eV": 0.84, "dimensions_of_bonding": 2, "is_polar": false, "nearest_neighbours_Å": {"Np–O": 2.02, "Np–Cl": 2.78}, "neighbours": {"Np": "5 O at 2.02 to 2.34 Å and 2 Cl at 2.78 Å [distorted NpO₅Cl₂ pentagonal bipyramid]", "O1": "3 Np (2 at 2.14 and 1 at 2.34 Å)", "O2": "2 Np at 2.02 and 2.07 Å (179° apart)", "Cl": "2 Np at 2.78 Å (89° apart)"}, "shortest_distances_of_other_pairs_Å": {"Np–Np": 3.76}, "lowest_mixture_of_other_formulas": [{"formula": "NpO2Cl2", "space_group": "Pnma", "share_of_atoms": 0.625, "formation_energy_eV_per_atom": -2.423, "structure_is_by_analogy": true}, {"formula": "NpO2", "space_group": "Fm-3m", "share_of_atoms": 0.375, "formation_energy_eV_per_atom": -3.705, "structure_is_from": "the Materials Project"}], "energy_above_that_mixture_meV_per_atom": 36}, "structure": {"cell": {"a": 4.084, "b": 3.9, "c": 9.608, "beta": 101.81}, "sites": [["Np", "2e", 0.0514, 0.25, 0.1704], ["O", "2e", 0.0105, 0.25, 0.9236], ["O", "2e", 0.558, 0.25, 0.1725], ["Cl", "2e", 0.8058, 0.25, 0.6196]], "relaxed_in": "r²SCAN+rVV10", "before_relaxation": {"source": "a guess, made by putting other elements into a known structure and scaling its cell", "space_group": "Cmcm", "cell": {"a": 4.219, "b": 20.757, "c": 4.09}, "sites": [["Np", "4c", 0, 0.0782, 0.25], ["O", "4c", 0, 0.5808, 0.25], ["O", "4c", 0, 0.9645, 0.25], ["Cl", "4c", 0, 0.8147, 0.25]]}}, "notes_on_the_results": {"notes": ["The crystal's relaxation began in space group Cmcm with 8 atoms in the primitive cell, and didn't keep that symmetry.", "Through its 5 O and 2 Cl, Np shares edges with 4 Np, and corners with 2 Np.", "The strongest bonds, judged by their lengths, form layers, and the shortest contact between those is Cl–Cl at 3.60 Å."]}, "run_times": {"relaxation_and_ground_state": ["The learned potential PET-OMat, first guess at the structure, which DFT may not use (8 atoms): 9 s on 4 vCPUs (Intel Xeon).", "r²SCAN+rVV10 single point, 10 runs (8 atoms): from 17 s (128 k-points, light settings) to 84 s (60 k-points, spin-polarised) on 4 vCPUs (Intel Xeon), summing to 8.9 min.", "r²SCAN+rVV10 single point, 27 runs (spin-polarised): from 9 s (16 atoms, 64 k-points, light settings) to 3.5 min (16 atoms, 96 k-points, light settings) on 16 vCPUs, summing to 27 min.", "r²SCAN+rVV10 relaxation, 7 runs (spin-polarised): from 66 s (16 atoms, 147 k-points, 2 steps) to 8.1 min (16 atoms, 30 k-points, 16 steps) on 16 vCPUs, summing to 22 min.", "r²SCAN+rVV10 single point with band energies, 3 runs (16 atoms, spin-polarised): from 46 s (24 k-points, bands at 15 k-points) to 2.5 min (147 k-points, bands at 37 k-points) on 16 vCPUs, summing to 4.5 min.", "r²SCAN+rVV10+SOC single point with band energies, 2 runs (16 atoms, 24 k-points): 3.7 min (bands at 15 k-points) and 28 min (with a search for the band edges over many further k-points) on 16 vCPUs (Intel Xeon).", "Together these used 23 vCPU-hours."]}}